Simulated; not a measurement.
{"formula": "Cu2HgIn2S5", "space_group": "Cm", "property": "point defect", "of": {"defect": "Cu on In's site", "site": ["In", "2a", 0.7924, 0, 0.8068]}, "method": {"name": "HSE06 supercell at one k-point, with the atoms held where r²SCAN left them after a search in PBEsol, and corrected for its size", "program": "VASP 6.6.1, with our DFT code for the band gap and the permittivities, our DFT code for the step to the valence-band top, and pydefect 0.10.1 for the correction", "known_error": "This sort of defect wasn't checked systematically, but donors' levels deeper than 0.1 eV were 0.3 eV from measured ones on average, and anion vacancies' 0.5 eV; those tests had no host whose gap r²SCAN closes. Any check of this hybrid's levels against measurement, here or in the notes, used r²SCAN's step from the supercell's highest filled level to the valence-band top. None was repeated with the hybrid's own step, which is used here. That step is calculated in our DFT code, and is taken to be the same in VASP."}, "notes": ["Charges from 0 to −4 were calculated, in a supercell of 50 atoms whose images lie 9.7 Å apart. There, at one mean-value k-point, away from Γ, VASP relaxed 17 defect structures with PBEsol, and then, with r²SCAN, the best at each charge that the defect held. A relaxation stops, often at its first step in the second functional, once it is predicted to gain under 4 meV more in the first or 8 meV in the second, and that gain is counted. One that runs out of steps may have up to 50 meV left. The size correction (after Kumagai and Oba) uses a static permittivity of 13.9 to 15.8 by axis, from our DFT code's perturbation theory with r²SCAN. That functional gives this crystal next to no gap, so the permittivity is a rough one, from a coarse k-mesh that avoids the points of high symmetry. Of two sites it is on the one that is lowest at a charge of −2, by 0.47 eV in PBEsol. Its other charges were started only there, and on another site its levels may differ.", "Where Cu has a partly filled d or f shell, its levels are less sure, since its structures and spins come from semilocal functionals, and a hybrid too can misplace such a shell.", "Each charge's spin was chosen at a k-point that splits degenerate levels, and in PBEsol unless another came close there, so a higher one may be the true one. Only the nearest neighbours are listed, so longer bonds may be left out.", "The remaining notes are on the crystal's structure and ground state.", "r²SCAN puts Cu's and Ag's filled d levels too high, so such a compound's gap is typically 0.6 to 1.1 eV too narrow, and can close."], "caution": "Some of these results are doubtful; see the notes after them.", "values": {"host_band_gap_eV": 0.74, "stable_charges": [0, -1, -2], "further_charges_may_be_stable": true, "transition_levels": [{"charges": "0/-1", "above_valence_band_eV": null, "below_conduction_band_eV": null}, {"charges": "-1/-2", "above_valence_band_eV": null, "below_conduction_band_eV": null}]}, "structure": {"cell": {"a": 20.693, "b": 3.966, "c": 5.594, "beta": 105.4}, "sites": [["Cu", "2a", 0, 0, 0], ["Cu", "2a", 0.1904, 0, 0.1943], ["Hg", "2a", 0.4031, 0, 0.4162], ["In", "2a", 0.5949, 0, 0.6054], ["In", "2a", 0.7924, 0, 0.8068], ["S", "2a", 0.0946, 0, 0.3321], ["S", "2a", 0.2857, 0, 0.526], ["S", "2a", 0.4997, 0, 0.7936], ["S", "2a", 0.6939, 0, 0.9818], ["S", "2a", 0.9012, 0, 0.1216]], "relaxed_in": "r²SCAN", "starting_structure": "a calculated one, made by putting other elements into a structure from the Materials Project or the Crystallography Open Database and relaxing it with the learned potential PET-OMat"}, "ground_state": {"method": "r²SCAN", "program": "our DFT code", "energy_above_hull_meV_per_atom": 13, "magnetic_order": "none"}, "notes_on_the_results": {"notes": ["VASP then ran HSE06 on three of the defect's structures and on the perfect cell, with the atoms held. Those are the states that were stable in r²SCAN or might become so, with any other spin that lay lowest in PBEsol but that neither of the two could hold, and the hybrid hasn't tested any other charge. The valence-band top is the perfect cell's highest level, moved by HSE06's own step from its k-point to the true top, and the gap of 0.7 eV is HSE06's by our DFT code. Spin–orbit coupling is left out, and may narrow that gap by up to a few tenths of an eV. The step from the perfect cell's highest filled level to the valence-band top is 0.43 eV, by two HSE06 runs in our DFT code on r²SCAN's structures: the perfect supercell at its one k-point, and the crystal's own cell on a k-mesh. Having only one k-point shifts that level, usually downwards through the exact exchange, and counting the step from it cancels that error.", "A carrier that is widely spread in r²SCAN isn't shown to be localised in the hybrid. In so small a cell its exchange with itself and the size correction then make its level too deep, so that isn't settled. In our tests such acceptors came out 0.15 to 0.35 eV deeper than measured.", "As the Fermi level rises through the gap, the defect's charge goes from 0 to −1, then −2. (0/−1) isn't settled: at a charge of 0, a further hole may well be held like the one before it, but this method can't show by how much. (−1/−2) isn't settled, and came out 0.32 eV above the valence-band top and 0.42 eV below the conduction-band bottom. It isn't known whether the defect can turn positive.", "Counting from the valence-band top, the study from r²SCAN's energies, in the same gap, has (0/−1) shallow, about 0.027 eV from the valence-band top by a hydrogen-like model; (−1/−2) shallow, about 0.11 eV from the valence-band top by a hydrogen-like model.", "At a charge of −2, it has 4 S at 2.29 to 2.33 Å, where In had 4 S at 2.46 to 2.51 Å. At a charge of −1, with one unpaired electron and 31% of the atoms' spin on one Cu, it has 4 S at 2.28 to 2.34 Å, where In had 4 S at 2.46 to 2.51 Å.", "These further numbers aren't settled. By HSE06's own states, at 0, −1 and −2, (0/−1) lies 0.10 eV inside the valence band. The energy of so spread a hole depends on the cell. At its one k-point, the perfect crystal's highest filled level lies 0.43 eV below the valence-band top, and the hole gains up to 0.12 eV by exchange with itself."]}, "run_times": {"this_property": ["Our DFT code, r²SCAN single point (10 atoms, 40 k-points): 10 s on 4 vCPUs (AMD EPYC).", "Our DFT code, HSE06 single point with band energies, 2 runs (10 atoms, 100 k-points): 4.4 min (bands at 1 k-point) and 7.2 min (bands at 5 k-points) on 16 vCPUs (AMD EPYC).", "Our DFT code, HSE06 single point (10 atoms, 100 k-points): 3.1 min on 16 vCPUs (AMD EPYC).", "Our DFT code, r²SCAN single point with band energies (10 atoms, 100 k-points, bands at 4 k-points): 22 s on 4 vCPUs (AMD EPYC).", "Our DFT code, r²SCAN DFPT permittivity and Born charges with their ground state (10 atoms, 48 k-points): 2.5 min on 16 vCPUs (AMD EPYC).", "Our DFT code, r²SCAN DFPT Γ-point phonons with their ground state (10 atoms, 48 k-points): 17 min on 16 vCPUs (AMD EPYC).", "pydefect, finite-size charge corrections, 18 runs: 2 to 3 s each on 4 vCPUs (AMD EPYC), summing to 43 s.", "Our DFT code, HSE06 single point of the perfect supercell for the step to the valence-band top (50 atoms, 1 k-point): 48 s on 16 vCPUs (Intel Xeon).", "Our DFT code, HSE06 single point with band edges for the step to the valence-band top (10 atoms, 105 k-points): 87 s on 16 vCPUs (Intel Xeon).", "Its runs, timed or not, include those on the perfect crystal, and the semilocal search for the defect's structures."]}}